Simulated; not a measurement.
{"formula": "NdTeO3Br", "space_group": "P4/nmm", "property": "refractive index and optical absorption", "method": {"name": "r²SCAN+rVV10 by independent particles, moved to HSE06's gap, without excitons, local fields, phonons or spin–orbit coupling", "program": "our DFT code"}, "notes": ["Local fields would lower the index and the absorption most for light polarised perpendicular to its layers. In our tests on four layered semiconductors, that index less the one within the layers was 0.2 to 0.6 too high, so a large birefringence may be half the real one, and a small one many times too small or of the wrong sign. If p, d or f levels of Te form a band edge, spin–orbit coupling mixes them, which can shrink the spread between polarisations. The 4f electrons of Nd are held in the core, so every transition from or to them is missing, and the real crystal can absorb light below these onsets.", "The onsets share the error of HSE06's gap. In our tests on six semiconductors with 4f electrons in the core, HSE06's gap was narrower than the measured one, mostly an edge of absorption, by 0.35 eV on average and by up to 0.6.", "The remaining notes are on the crystal's structure and ground state.", "Nd is calculated as trivalent, with its 4f electrons held in the core, so their moment and levels are left out. Its PAW file is pslibrary's, regenerated with an added f projector that was set by agreement with VASP.", "The ground state's values with spin–orbit coupling are our DFT code's without it, plus the changes that VASP finds in r²SCAN, since our DFT code can't add it with our PAW files that hold 4f electrons in the core."], "caution": "Some of these results are doubtful; see the notes after them.", "structure": {"origin_choice": 2, "cell": {"a": 3.881, "c": 26.481}, "sites": [["Nd", "2c", 0.25, 0.25, 0.0471], ["Nd", "2c", 0.25, 0.25, 0.709], ["Te", "2c", 0.25, 0.25, 0.2056], ["Te", "2c", 0.25, 0.25, 0.3867], ["Br", "2c", 0.25, 0.25, 0.5488], ["Br", "2c", 0.25, 0.25, 0.8916], ["O", "2a", 0.75, 0.25, 0], ["O", "2c", 0.25, 0.25, 0.2803], ["O", "4f", 0.75, 0.25, 0.2239], ["O", "4f", 0.75, 0.25, 0.3518]], "relaxed_in": "r²SCAN+rVV10", "starting_structure": "a calculated one from the Materials Project"}, "values": {"refractive_index_at_long_wavelengths": 2.55, "electronic_permittivity": 6.52, "refractive_index_at_589_nm": 3.1, "refractive_index_at_589_nm_by_polarisation": {"across c": 3.35, "along c": 2.53}, "birefringence_at_long_wavelengths": 0.307, "birefringence_at_589_nm": 0.821, "abbe_number": null, "onset_of_direct_absorption_at_1_per_μm_eV": 1.36, "onset_above_band_gap_eV": 0.28, "onset_of_direct_absorption_at_10_per_μm_eV": 2.12, "direct_absorption_at_589_nm_per_μm": 7.6, "efficiency_of_an_ideal_solar_cell_0.5_μm_thick_by_direct_absorption_percent": 24.0}, "ground_state": {"method": "r²SCAN+rVV10", "program": "our DFT code", "energy_above_hull_meV_per_atom": 102, "magnetic_order_without_4f_moments": "none"}, "notes_on_the_results": {"notes": ["Every transition is moved up by 0.41 eV, which makes the least direct gap 1.36 eV, as in HSE06. The band gap in HSE06 is 1.07 eV, and without phonons nothing is absorbed between the two.", "The transition across r²SCAN+rVV10's least direct gap, at Γ, is allowed: its Kane energy 2|p|²/m is 3.32 eV, as a mean over polarisations (5.0 across c and 0.00 along c). That is summed over the 2 transitions within about 0.03 eV of the lowest.", "Some polarisation reaches 1 per μm at 1.36 eV, and at 1.49 eV all of them do, a spread of 0.13 eV. By axis, it is first reached at 1.36 eV across c and 1.49 eV along c.", "Up to 8 eV, the mean ε₂, smoothed, has 5 peaks, of which the lowest in energy and the most prominent are 1.3 at 1.5 eV, 4.1 at 2.6 eV, 5.3 at 5.2 eV and 5.5 at 5.7 eV.", "Light of 589 nm lies above the direct gap, so the index there is the real part of a complex one, which we haven't tested and which can change fast with the wavelength. The mean index doesn't rise from 656 nm to 486, where it is 2.75 and 2.67, so it has no Abbe number.", "Sunlight (AM1.5G) offers 44.8 mA/cm² above the band gap of 1.07 eV, of which a film 500 nm thick on a mirror, with no reflection at its front, absorbs 33.8 by direct transitions. With only the radiative loss of a perfect absorber with that gap, a film's efficiency would be 24.0%.", "Spin–orbit coupling, which is left out, narrows the least direct gap by an estimated 0.18 eV, and may move the onsets by as much. The absorption at 589 nm could then be much stronger.", "The remaining notes are on the crystal's structure and ground state.", "Another structure of this formula, one built by analogy with a form of HoTeClO₃, in space group Pnma, lies 85 meV per atom below the crystal.", "At its size, the gap in r²SCAN+rVV10 is typically 20 to 40% too narrow, by our tests, and can be under half the real one."], "on_the_method": {"known_error": "We have no test with 4f electrons held in the core, and in our tests on 54 other crystals with direct gaps over 1.2 eV, it missed the refractive index measured below the gap by 3% on average."}}, "run_times": {"this_property": ["Our DFT code, HSE06 single point with band energies (24 atoms, 49 k-points, bands at 4 k-points): 4.5 min on 16 vCPUs (AMD EPYC).", "Our DFT code, r²SCAN+rVV10 single point with independent-particle optics, 2 runs (24 atoms, 98 k-points): 22 s (1 k-point for the optics, 53 empty bands) and 3.1 min (101 empty bands) on 16 vCPUs (AMD EPYC).", "Together these used 2.1 vCPU-hours."]}}